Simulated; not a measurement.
{"formula": "Cd2Nb2O7", "space_group": "Fd-3m", "property": "effective masses", "method": {"name": "r²SCAN without spin–orbit coupling or phonons, as the bare bands' conductivity masses, averaged over each edge's carriers at 300 K", "program": "The DFT code and BoltzTraP2 26.3.1", "known_error": "In our tests against HSE06 with spin–orbit coupling, r²SCAN's mean masses were 8% off for the electrons of 12 semiconductors and 13% off for the holes of nine, which were mostly too light."}, "notes": ["The distance to the next band is the least at one k-point, among the states within 0.1 eV of the edge.", "The remaining notes are on the crystal's structure and ground state.", "The gap in r²SCAN is typically 20 to 30% too narrow, by our tests."], "structure": {"origin_choice": 2, "cell": {"a": 10.389}, "sites": [["Cd", "16c", 0, 0, 0], ["Nb", "16d", 0.5, 0.5, 0.5], ["O", "8a", 0.125, 0.125, 0.125], ["O", "48f", 0.4317, 0.125, 0.125]], "relaxed_in": "r²SCAN", "starting_structure": "a measured one from the Crystallography Open Database"}, "values": {"electron_mass_mₑ": 0.38, "electron_density_of_states_mass_mₑ": 0.37, "effective_density_of_conduction_states_at_300_K_per_cm3": 5.5e+18, "conduction_bottom_at": "Γ", "distance_to_the_next_conduction_band_eV": 0.85, "hole_mass_mₑ": 2.0, "hole_density_of_states_mass_mₑ": 14, "effective_density_of_valence_states_at_300_K_per_cm3": 1.4e+21, "valence_top_at": "L", "distance_to_the_next_valence_band_eV": 0.0}, "ground_state": {"method": "r²SCAN", "program": "dft", "energy_above_hull_meV_per_atom": 13, "magnetic_order": "none"}, "notes_on_the_results": {"notes": ["Two bands meet at the valence top."]}, "run_times": {"this_property": ["r²SCAN single point with band energies, 2 runs (22 atoms, 3×3×3 k-mesh): 11 s (bands at 16 k-points) and 13 s (bands at 26 k-points) on 4 vCPUs (AMD EPYC).", "r²SCAN single point with band energies, 4 runs (22 atoms, 3×3×3 k-mesh): from 9 s (bands at 88 k-points) to 24 s (bands at 320 k-points) on 16 vCPUs (AMD EPYC), summing to 65 s.", "BoltzTraP2, band interpolation and Boltzmann transport (22 atoms, 11 bands, 340 irreducible k-points): 11 s on 4 vCPUs (Intel Xeon).", "Together these used 20 vCPU-minutes."]}}